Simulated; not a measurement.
{"formula": "SrMnO2Br", "space_group": "Cmcm", "property": "magnetocrystalline anisotropy and orbital moments", "method": {"name": "r²SCAN with spin–orbit coupling, in the projected form, by second variation", "program": "dft", "known_error": "Our tests hardly cover such a crystal, and so don't give its error. r²SCAN has no unique form for spins that can tilt. On 60 random magnets with small cells, in the DFT code but with older PAW data and coarser k-meshes, the spin–orbit part in its multicollinear form, which we trust less, differed from the projected form's by a median of 21%, and had the other sign for 6. In the projected form, second variation came within 10% of self-consistent runs for 56 of the 58 of those that had both."}, "notes": ["Spin–orbit coupling is added to the collinear state by second variation. In r²SCAN the spin moments within atomic spheres are Mn ±3.14 μB. This calculation leaves out the U, so its moments and gap differ from the ground state's. Without spin–orbit coupling, and on a rough k-mesh, the gap is about 3.2 eV.", "None of the insulators with first-row d³ or high-spin d⁵ ions that we set against measurement had a measured anisotropy over 0.3 meV per magnetic atom. Where the calculated one was larger, PBE and r²SCAN have differed by as much as a factor of two or three.", "The anisotropy is for 0 K, and includes the dipolar energy. We haven't tested the orbital moments against measurements.", "The remaining notes are on the crystal's structure and ground state.", "In our tests on oxides, the gap in r²SCAN with a U missed measured ones by 0.5 eV on average, and was about as often too wide as too narrow.", "r²SCAN+U can choose the wrong magnetic order, or give one to a crystal that really has none."], "caution": "Some of these results are doubtful; see the notes after them.", "structure": {"cell": {"a": 5.764, "b": 12.438, "c": 5.478}, "sites": [["Sr", "4c", 0, 0.1136, 0.25], ["Mn", "4c", 0, 0.4921, 0.25], ["O", "8e", 0.2755, 0, 0], ["Br", "4c", 0, 0.7432, 0.25]], "relaxed_in": "r²SCAN+U (U = 1.7 eV on Mn)", "starting_structure": "a calculated one from the Alexandria database"}, "values": {"anisotropy_constant_MJ_per_m3": 0.97, "anisotropy_energy_meV_per_magnetic_atom": 0.6, "easy_axis": "b", "hard_axis": "c", "direction_is_clear_of_the_known_error": null, "orbital_moments_μB": {"spins along b": {"Mn": -0.016}, "spins along a": {"Mn": -0.001}}}, "ground_state": {"method": "r²SCAN+U", "program": "dft", "energy_above_hull_meV_per_atom": 0, "magnetic_order": "antiferromagnetic"}, "notes_on_the_results": {"notes": ["In the calculated order, spins are opposed in all of the Mn–Mn pairs at 2.75 Å. The real crystal's pattern can be another.", "These values may be far off, even in sign, since it is an insulator whose Mn has 4 of one spin's d orbitals, and none of the other's, over 80% full.", "The easiest direction comes out as b. Spins along a cost 0.60 meV per magnetic atom more, and along c, the hardest, 0.64. The barrier between the first two is K = 0.97 MJ/m³. The order has less symmetry than the crystal, and this is for the domain whose spins are reversed by the shortest step along [1 −1 0] and kept by that along [110].", "In meV per magnetic atom, the energy along a less that along b is made of +0.60 from spin–orbit coupling in second variation and −0.01 from the dipolar fields between the atoms (without a sample's shape). Half the change in each element's spin–orbit energy is Sr +0.00, Mn +0.60, O −0.01, Br +0.01. That splits what two elements cause together equally between them, and would add up to the first part if second order were exact.", "Orbital moments are means over a site's atoms, projected on orthogonalised (Löwdin) atomic orbitals, in second variation, and positive where parallel to the atom's spin.", "The dipolar part is summed over the spin density of the run without spin–orbit coupling. It leaves out each atom's field on itself, taking an atom to be all the points that lie nearest to it. With touching spheres as the atoms, it would be +0.04 meV per magnetic atom, in place of −0.01.", "In its projected form, r²SCAN sees the spin density only along the direction that is being tested, so a tilt of the spins away from that direction has no exchange field.", "The finest k-mesh has 256 points, with a smearing of 0.05 eV. The directions are compared by their free energies at that smearing. The PAW data and the cutoff, of 594 eV, are the defaults of the DFT code."]}, "run_times": {"this_property": ["r²SCAN single point (20 atoms, 32 k-points, spin-polarised): 22 s on 4 vCPUs (Intel Xeon).", "NumPy and SciPy, dipolar sum over the spin density: 17 s on 4 vCPUs (Intel Xeon).", "r²SCAN single point with force-theorem magnetic anisotropy, continued from the converged state, 2 runs (20 atoms, 32 k-points, spin-polarised): 95 s and 4.5 min (256-point k-mesh for the non-self-consistent bands) on 4 vCPUs (Intel Xeon).", "Together these used 27 vCPU-minutes."]}}